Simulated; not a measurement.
{"formula": "BaMnCoAs2", "space_group": "I-4m2", "property": "relaxed structure and formation energy", "method": {"name": "r²SCAN", "program": "dft", "known_error": "On magnetic metals in our tests, it missed measured formation enthalpies by 0.08 eV per atom and volumes by 2% on average. Its competing phases and elements may have used any of our builds. Put on one zero, their energies agreed within 0.13 meV per atom in nine of ten, but about one magnetic run in fifty ended in another state."}, "notes": ["A learned potential took the relaxation's first steps, and DFT finished it. No distortion of lower symmetry was looked for, except any that an order of spins or orbitals brings, so the crystal may be unstable against one.", "The hull is built from a list of measured and predicted phases of these elements, in the same method. Most of those were relaxed by a learned potential and then loosely by DFT, which in a few left the potential's cell as it was.", "In our tests the cohesive energies of 22 transition metals missed by 0.4 eV per atom on average, and a compound carries its elements' errors in proportion.", "The states at the Fermi level are averaged over about 0.1 eV.", "Our list of phases has no other structure of this formula, so none was compared.", "r²SCAN puts the magnetic metals Cr, Fe and Co too low in energy beside many of their compounds, so one that has been made can seem unstable, most of all where that element is among its competing phases. In our tests, the formation energies of CoSb, Co₂P, Zr₂Co, HfCo₂, FeGe, FeSi and Cr₃Si lay about 0.1 to 0.2 eV per atom above measured ones, but those of Pt's alloys with Cr or Fe (CrPt₃, FePt, FePt₃ and Fe₃Pt) lay about as far below.", "r²SCAN can give a metal moments that are too large, or that the real one lacks, and can choose the wrong order."], "caution": "Some of these results are doubtful; see the notes after them.", "structure": {"cell": {"a": 4.069, "c": 13.275}, "sites": [["Ba", "2a", 0, 0, 0], ["Mn", "2c", 0, 0.5, 0.25], ["Co", "2d", 0, 0.5, 0.75], ["As", "4e", 0, 0, 0.3559]], "relaxed_in": "r²SCAN", "before_relaxation": {"source": "a calculated one from the Open Quantum Materials Database", "space_group": "I-4m2", "cell": {"a": 4.017, "c": 12.629}, "sites": [["Ba", "2a", 0, 0, 0], ["Mn", "2c", 0, 0.5, 0.25], ["Co", "2d", 0, 0.5, 0.75], ["As", "4e", 0, 0, 0.3522]]}}, "values": {"formation_energy_eV_per_atom": -0.771, "energy_above_hull_meV_per_atom": 41, "cohesive_energy_eV_per_atom": 3.92, "band_gap_eV": 0.0, "states_at_fermi_level_per_eV_per_atom": 0.14, "unenhanced_sommerfeld_coefficient_mJ_per_K2_per_mol_of_atoms": 0.32, "density_g_per_cm3": 6.06, "volume_Å3_per_atom": 21.98, "magnetic_order": "antiferromagnetic", "kind_of_order_is_decided_in_this_method": true, "net_moment_μB_per_formula_unit": 0.0, "dimensions_of_bonding": 3, "is_polar": false, "nearest_neighbours_Å": {"Co–As": 2.47, "Mn–As": 2.47, "Ba–As": 3.46}, "neighbours": {"Ba": "8 As at 3.46 Å [BaAs₈ cube]", "Mn": "4 As at 2.47 Å and 4 Co at 2.88 Å [MnAs₄ tetrahedron]", "Co": "4 As at 2.47 Å and 4 Mn at 2.88 Å [CoAs₄ tetrahedron]", "As": "2 Mn at 2.47 Å, 2 Co at 2.47 Å and 4 Ba at 3.46 Å"}, "shortest_distances_of_other_pairs_Å": {"Ba–Mn": 3.89, "Ba–Co": 3.89}, "lowest_mixture_of_other_formulas": [{"formula": "BaCo2As2", "space_group": "I4/mmm", "share_of_atoms": 0.5, "formation_energy_eV_per_atom": -0.632, "structure_is_from": "the Materials Project"}, {"formula": "BaMn2As2", "space_group": "I4/mmm", "share_of_atoms": 0.5, "formation_energy_eV_per_atom": -0.992, "structure_is_from": "the Materials Project"}], "energy_above_that_mixture_meV_per_atom": 41}, "notes_on_the_results": {"notes": ["Through its 8 As, Ba shares faces with 4 Ba, edges with 4 Ba, 4 Mn and 4 Co, and corners with 8 Mn and 8 Co. Through its 4 As, Mn shares edges with 4 Ba and 4 Co, and corners with 8 Ba and 4 Mn (Mn–As–Mn 111°). Through its 4 As, Co shares edges with 4 Ba and 4 Mn, and corners with 8 Ba and 4 Co (Co–As–Co 111°).", "The formation energy is relative to bcc Ba, antiferromagnetic δ-Mn (lower in r²SCAN than its usual form), ferromagnetic fcc Co (lower in r²SCAN than its usual form) and black As (not its usual form).", "In its magnetic order, a distortion strains the crystal by up to 1.0% and shifts atoms by up to 0.08 Å, which is averaged out in the structure that is given.", "It has no gap, as the valence and conduction bands overlap, by at least 0.21 eV."]}, "run_times": {"relaxation_and_ground_state": ["The learned potential PET-OMat, first guess at the structure, which DFT may not use (5 atoms): 12 s on 4 vCPUs (AMD EPYC).", "r²SCAN single point, 11 runs (spin-polarised): from 10 s (5 atoms, 100 k-points) to 39 s (5 atoms, 1,152 k-points) on 4 vCPUs (AMD EPYC), summing to 4.0 min.", "r²SCAN single point, 9 runs (spin-polarised): from 15 s (10 atoms, 288 k-points, light settings) to 64 s (20 atoms, 288 k-points) on 16 vCPUs (AMD EPYC), summing to 5.0 min.", "r²SCAN relaxation (5 atoms, 400 k-points, spin-polarised, 6 steps): 40 s on 4 vCPUs (AMD EPYC).", "r²SCAN relaxation, 5 runs (spin-polarised): from 11 s (5 atoms, 400 k-points, 5 steps) to 3.9 min (20 atoms, 288 k-points, 7 steps) on 16 vCPUs (AMD EPYC), summing to 8.1 min.", "r²SCAN single point (5 atoms, 392 k-points, spin-polarised, light settings): 28 s on 4 vCPUs (AMD EPYC).", "r²SCAN single point with band energies, 3 runs (20 atoms, 288 k-points, spin-polarised): from 67 s (bands at 7 k-points) to 2.3 min (bands at 118 k-points) on 16 vCPUs (AMD EPYC), summing to 4.9 min.", "Together these used 5.2 vCPU-hours."]}}